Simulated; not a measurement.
{"material": "amorphous SiO₂/largely crystalline HfO₂ with an oxide layer of 75% Yb and 25% Be", "family": "dipole layers between amorphous silica and largely crystalline hafnia", "design": {"dopant": "Be", "codopant": "Yb", "share": 75}, "added_cations_1e14_per_cm2": {"Be": 1.81, "Yb": 5.44}, "method": "Learned potentials made this structure. NEP89 quenched the two films, and PET-MAD relaxed them, and then, with every mass set to 25 u, melted the middle of the stack at 5000 K, held it at 3200 K for 4.5 ps, cooled it to 1400 K in 9 ps and then to 100 K, and relaxed it. r²SCAN in VASP at 420 eV (PAW, Γ point, dipole correction) then relaxed it for up to 12 steps, towards 0.12 eV/Å. Atoms tagged 0 stayed where the potentials put them, and those tagged 2 moved as one body. A threshold shift is the vacuum step of a blank, which is the same stack with a layer of HfO₂, less this stack's. The learned potential is poor for open 4f shells, so it melted Lu in place of Yb, and only the DFT relaxation tells the two apart. There Yb is trivalent, with its 4f electrons held in the core, so their levels are left out of the gap. Our DFT code has no PAW file of Eu, Gd or Yb with 4f in the core, so VASP calculated these cells. The undoped ones are our DFT code's.", "check_against_measurements": "This method missed its check: for six elements, differences between mean shifts were 0.32 V off, where 0.25 was allowed and predicting no change gives 0.44. That supports a large change's direction, and not its size. The other quantities are unchecked. No measured shift was compared for Be. No measured shift was compared for Yb.", "limits": "There is no silicon channel, gate metal or fixed charge, and the layer was put at the interface by hand. The potentials have no explicit long-range electrostatics. PET-MAD's energies favour large dipoles more than r²SCAN's do, so it probably exaggerates differences between layers. The slab's free faces can set its gap. The melt's height is fixed by an assumed volume for each oxide, which the added thickness mostly repeats.", "note": "This is one small glass. Its step scatters from glass to glass by 0.6 to 1.2 V, depending on the layer, so only the mean of many is a prediction. A state's shares are of its weight inside VASP's PAW spheres, and another division would give other shares.", "zero_of_the_shifts": "The blank only adds HfO₂ to HfO₂, which should shift nothing, yet its vacuum step lies 0.26 ± 0.05 V from that of the stack with no layer, for an unknown cause. So the zero of these shifts is unsure by about that much, and those from the blank were mostly more negative than the measured ones.", "threshold_shift_of_all_cells_V": {"mean": -0.31, "standard_error": 0.082, "cells": 125, "mean_from_the_stack_with_no_layer": -0.051}, "r2SCAN": {"vacuum_step_hafnia_less_silica_eV": -0.075, "slab_gap_eV": 4.108, "highest_filled_state_shares": {"O": 0.94, "Si": 0.0, "Hf": 0.05, "Be": 0.0, "Yb": 0.01}, "lowest_empty_state_shares": {"O": 0.47, "Si": 0.25, "Hf": 0.03, "Be": 0.01, "Yb": 0.24}, "threshold_shift_V": -1.07, "largest_force_left_eV_per_angstrom": 0.881, "dopants": {"Be": {"effective_coordination_number": 2.97, "oxygen_bond_angstrom": 1.555, "share_of_its_oxygens_on_Si": 0.67, "share_of_its_oxygens_on_Hf": 0.17}, "Yb": {"effective_coordination_number": 4.66, "oxygen_bond_angstrom": 2.176, "share_of_its_oxygens_on_Si": 0.54, "share_of_its_oxygens_on_Hf": 0.5}}, "Si_O_Si_bridges": 41, "oxygens_on_one_Si": 14, "O_O_bonds": 0}, "structure_from_the_learned_potentials": {"cell_angstrom": [10.5, 10.5, 29.0], "elements": "O O O O O O O O O Si O O Si Si O Si Si Si O O O O O O O Si O O O O O Si O O O O O O O O O O Si Si Si O Si O O O Si O O O Si Si O O Si Si Si O Si O Si Si O O Si O Si Si O Hf O O Hf Hf Hf O O Hf Hf O O O O Hf O O O O Hf Hf Hf Hf Hf O O O O Hf Hf O O O Hf O Hf O O O Hf Hf O O Hf O O Hf O Hf O O O Hf Hf O O O O O O Hf O O O O O O O O O O O O Be Yb O O Yb O Yb O O Yb O O O Yb Yb O Be", "tags": "0110111011010100010100100010011100100001110011011111110100010000010011112111221212211112112211111122211222221222112122222212122111112212221211111111111111111111111", "positions_angstrom": [[2.528, 2.356, 8.002], [2.341, 7.221, 11.254], [0.692, 9.607, 10.391], [9.384, 2.866, 5.729], [6.931, 1.072, 14.98], [1.549, 3.096, 12.84], [7.718, 8.845, 15.807], [5.701, 1.542, 8.387], [4.991, 1.987, 10.852], [3.129, 7.399, 9.843], [9.777, 0.232, 5.999], [8.468, 6.052, 12.328], [1.121, 2.605, 8.776], [1.2, 9.98, 11.879], [4.651, 5.591, 5.459], [5.046, 5.304, 8.613], [5.757, 1.38, 6.774], [9.615, 9.496, 10.022], [10.267, 6.33, 7.814], [9.617, 2.752, 11.551], [6.161, 8.542, 8.117], [0.676, 4.146, 8.619], [10.368, 8.063, 19.08], [8.3, 8.687, 6.447], [2.06, 7.514, 8.6], [2.782, 2.344, 6.383], [3.204, 7.918, 13.638], [6.246, 7.569, 5.674], [6.214, 5.723, 7.582], [8.884, 0.244, 10.731], [9.102, 8.077, 10.606], [8.37, 6.617, 10.837], [2.756, 3.814, 5.695], [6.211, 10.37, 6.3], [7.506, 2.396, 10.074], [10.495, 1.789, 7.934], [9.468, 9.701, 8.453], [2.093, 6.323, 6.29], [4.251, 1.66, 6.161], [4.289, 8.633, 9.905], [1.282, 2.143, 10.32], [6.468, 9.402, 10.805], [6.706, 8.83, 6.62], [8.045, 3.649, 6.315], [1.897, 7.383, 12.852], [7.578, 1.431, 12.568], [3.29, 5.213, 6.278], [5.33, 8.013, 14.98], [0.783, 8.686, 12.848], [4.318, 6.293, 9.679], [7.556, 2.189, 14.022], [5.655, 4.067, 9.405], [5.205, 9.596, 12.948], [10.355, 7.911, 15.654], [1.117, 7.121, 7.329], [8.406, 1.713, 11.202], [1.428, 1.684, 5.734], [7.371, 4.934, 5.487], [9.78, 4.975, 8.581], [0.658, 2.269, 11.846], [6.162, 5.963, 5.976], [6.855, 2.518, 6.339], [9.676, 9.382, 6.882], [8.59, 4.231, 7.755], [10.389, 1.69, 6.303], [5.996, 8.275, 9.719], [3.717, 4.89, 7.808], [0.492, 8.458, 6.637], [4.285, 9.005, 14.195], [9.11, 5.479, 9.942], [5.927, 2.515, 9.696], [6.925, 7.819, 14.822], [3.491, 9.23, 23.541], [10.139, 4.461, 18.251], [1.593, 0.02, 17.622], [1.684, 2.187, 15.389], [1.742, 2.83, 23.111], [1.742, 8.079, 23.108], [10.307, 2.132, 16.006], [6.994, 6.789, 23.477], [8.38, 1.872, 17.139], [3.491, 5.415, 22.01], [5.242, 8.078, 23.109], [1.687, 7.638, 17.38], [0.283, 2.466, 18.122], [3.484, 5.516, 19.795], [5.517, 0.681, 17.441], [10.495, 0.165, 22.01], [5.601, 3.723, 16.736], [5.34, 5.914, 17.944], [10.49, 3.98, 23.534], [5.24, 9.545, 21.721], [1.788, 1.231, 19.123], [3.761, 4.486, 17.973], [8.567, 7.142, 19.454], [0.19, 9.114, 17.314], [6.874, 4.468, 18.27], [3.685, 10.155, 15.078], [10.493, 6.791, 23.477], [3.493, 1.54, 23.483], [1.742, 4.294, 21.719], [5.192, 7.173, 19.489], [5.174, 1.454, 19.313], [8.744, 9.549, 21.717], [1.744, 1.567, 21.529], [8.745, 6.82, 21.523], [8.742, 2.828, 23.104], [10.493, 9.232, 23.535], [8.866, 1.374, 19.201], [6.989, 3.978, 23.53], [5.238, 1.566, 21.523], [6.993, 1.539, 23.474], [7.355, 0.188, 16.743], [1.8, 6.903, 19.269], [5.242, 6.817, 21.525], [0.047, 0.509, 19.922], [5.24, 2.828, 23.104], [8.741, 4.297, 21.716], [8.747, 1.569, 21.521], [10.491, 5.414, 22.009], [1.744, 6.816, 21.525], [6.992, 0.162, 22.008], [8.513, 3.436, 19.082], [3.492, 3.981, 23.536], [7.202, 6.233, 14.969], [6.991, 5.414, 22.008], [3.492, 0.163, 22.014], [10.436, 5.614, 19.891], [7.014, 0.723, 19.781], [6.972, 5.67, 19.947], [3.455, 8.06, 19.412], [3.511, 0.461, 19.888], [1.745, 9.543, 21.717], [8.743, 8.081, 23.105], [8.882, 10.077, 18.032], [3.492, 6.789, 23.48], [10.492, 1.539, 23.48], [5.239, 4.295, 21.714], [6.909, 8.19, 19.237], [6.992, 9.23, 23.534], [9.097, 2.664, 14.419], [8.56, 5.8, 17.9], [10.225, 4.454, 16.117], [3.248, 2.438, 18.105], [9.994, 0.143, 15.649], [0.392, 0.743, 12.488], [2.383, 2.814, 14.104], [4.538, 0.05, 11.146], [6.9, 3.679, 13.941], [1.649, 5.114, 18.041], [5.098, 4.567, 14.963], [3.361, 5.2, 16.088], [9.532, 9.159, 14.286], [2.727, 10.257, 11.921], [5.449, 3.398, 19.218], [1.388, 6.092, 15.901], [3.909, 2.897, 14.431], [1.242, 6.206, 13.682], [7.532, 8.464, 13.378], [8.68, 4.956, 14.104], [3.749, 1.47, 16.058], [6.831, 6.948, 10.211], [6.579, 9.156, 12.39]]}, "structure_after_r2SCAN": {"cell_angstrom": [10.5, 10.5, 29.0], "elements": "O O O O O O O O O Si O O Si Si O Si Si Si O O O O O O O Si O O O O O Si O O O O O O O O O O Si Si Si O Si O O O Si O O O Si Si O O Si Si Si O Si O Si Si O O Si O Si Si O Hf O O Hf Hf Hf O O Hf Hf O O O O Hf O O O O Hf Hf Hf Hf Hf O O O O Hf Hf O O O Hf O Hf O O O Hf Hf O O Hf O O Hf O Hf O O O Hf Hf O O O O O O Hf O O O O O O O O O O O O Be Yb O O Yb O Yb O O Yb O O O Yb Yb O Be", "tags": "0110111011010100010100100010011100100001110011011111110100010000010011112111221212211112112211111122211222221222112122222212122111112212221211111111111111111111111", "positions_angstrom": [[2.528, 2.356, 8.002], [2.362, 7.309, 11.256], [0.711, 9.716, 10.341], [9.384, 2.866, 5.729], [7.329, 1.131, 15.016], [1.698, 3.249, 12.704], [7.702, 9.129, 15.822], [5.701, 1.542, 8.387], [5.096, 2.033, 10.892], [3.137, 7.412, 9.832], [9.777, 0.232, 5.999], [8.411, 6.17, 12.29], [1.121, 2.605, 8.776], [1.196, 10.121, 11.83], [4.651, 5.591, 5.459], [5.046, 5.304, 8.613], [5.757, 1.38, 6.774], [9.633, 9.552, 10.02], [10.267, 6.33, 7.814], [9.699, 2.866, 11.434], [6.161, 8.542, 8.117], [0.676, 4.146, 8.619], [10.726, 8.721, 18.869], [8.3, 8.687, 6.447], [2.06, 7.514, 8.6], [2.782, 2.344, 6.383], [3.02, 8.021, 13.753], [6.246, 7.569, 5.674], [6.214, 5.723, 7.582], [8.912, 0.296, 10.741], [9.117, 8.117, 10.538], [8.37, 6.674, 10.795], [2.756, 3.814, 5.695], [6.211, 10.37, 6.3], [7.57, 2.42, 10.014], [10.495, 1.789, 7.934], [9.468, 9.701, 8.453], [2.093, 6.323, 6.29], [4.251, 1.66, 6.161], [4.294, 8.64, 9.864], [1.35, 2.145, 10.3], [6.475, 9.468, 10.755], [6.706, 8.83, 6.62], [8.045, 3.649, 6.315], [1.774, 7.534, 12.789], [7.713, 1.571, 12.575], [3.29, 5.213, 6.278], [5.377, 8.083, 14.851], [0.723, 8.853, 12.774], [4.3, 6.278, 9.687], [7.75, 2.33, 14.04], [5.67, 4.068, 9.385], [5.109, 9.55, 12.818], [10.485, 8.417, 15.557], [1.117, 7.121, 7.329], [8.483, 1.799, 11.176], [1.428, 1.684, 5.734], [7.371, 4.934, 5.487], [9.78, 4.975, 8.581], [0.725, 2.401, 11.812], [6.162, 5.963, 5.976], [6.855, 2.518, 6.339], [9.676, 9.382, 6.882], [8.59, 4.231, 7.755], [10.389, 1.69, 6.303], [6.006, 8.31, 9.712], [3.717, 4.89, 7.808], [0.492, 8.458, 6.637], [4.258, 9.064, 14.158], [9.103, 5.51, 9.925], [5.988, 2.529, 9.686], [7.01, 8.053, 14.808], [3.667, 10.141, 23.179], [10.258, 5.241, 17.979], [1.85, 0.778, 17.418], [1.744, 2.56, 15.262], [1.918, 3.741, 22.749], [1.918, 8.99, 22.747], [10.429, 2.581, 15.948], [7.17, 7.7, 23.116], [8.619, 2.033, 17.021], [3.667, 6.326, 21.649], [5.418, 8.989, 22.748], [2.007, 8.313, 17.059], [0.394, 3.216, 17.978], [3.663, 6.307, 19.469], [5.53, 1.25, 17.277], [10.671, 1.076, 21.648], [5.848, 4.47, 16.527], [5.41, 6.74, 17.598], [10.666, 4.891, 23.173], [5.417, 10.456, 21.36], [1.961, 2.059, 18.914], [3.973, 5.195, 17.661], [8.691, 8.29, 19.0], [0.52, 9.709, 17.089], [7.023, 5.444, 17.935], [3.74, 10.284, 15.012], [10.669, 7.702, 23.115], [3.669, 2.451, 23.122], [1.918, 5.205, 21.357], [5.289, 8.026, 19.12], [5.311, 2.349, 18.979], [8.92, 10.46, 21.356], [1.92, 2.478, 21.167], [8.921, 7.731, 21.161], [8.918, 3.739, 22.742], [10.669, 10.143, 23.173], [9.022, 2.161, 18.956], [7.165, 4.889, 23.168], [5.415, 2.477, 21.161], [7.169, 2.45, 23.112], [7.354, 0.339, 16.975], [2.012, 7.598, 18.964], [5.418, 7.728, 21.164], [0.21, 1.249, 19.59], [5.416, 3.74, 22.742], [8.917, 5.208, 21.354], [8.924, 2.48, 21.16], [10.667, 6.325, 21.647], [1.92, 7.727, 21.164], [7.168, 1.073, 21.646], [8.572, 4.196, 18.586], [3.668, 4.892, 23.175], [7.446, 6.507, 14.956], [7.167, 6.325, 21.647], [3.668, 1.074, 21.653], [10.73, 6.302, 19.6], [7.169, 1.476, 19.394], [7.137, 6.741, 19.572], [3.57, 8.871, 19.123], [3.699, 1.303, 19.595], [1.921, 10.454, 21.355], [8.919, 8.992, 22.744], [9.042, 10.237, 18.034], [3.668, 7.7, 23.119], [10.668, 2.45, 23.119], [5.416, 5.206, 21.353], [6.868, 9.174, 18.513], [7.168, 10.141, 23.172], [9.286, 2.922, 14.311], [8.805, 6.736, 17.684], [10.246, 4.925, 15.909], [3.444, 3.179, 17.886], [10.291, 0.572, 15.606], [0.425, 0.893, 12.481], [2.511, 3.036, 14.006], [4.527, 0.098, 11.038], [7.049, 3.8, 13.95], [1.812, 5.807, 17.682], [5.189, 4.728, 14.665], [3.521, 5.632, 15.728], [9.48, 9.677, 14.3], [2.731, 10.355, 11.859], [5.633, 4.298, 18.926], [1.622, 6.698, 15.675], [4.021, 3.011, 14.38], [1.035, 6.361, 13.55], [7.576, 8.724, 13.363], [8.885, 5.201, 14.08], [3.636, 1.596, 16.045], [6.821, 6.981, 10.195], [6.554, 9.234, 12.351]]}, "run_times": ["melt and quench of 2 cells with the learned potential PET-MAD, 64 runs (163 atoms): 3,358 to 9,322 s each on 4 vCPUs (AMD EPYC).", "r²SCAN relaxation in VASP, 128 runs (163 atoms): 1,114 to 22,033 s each on 16 vCPUs (AMD EPYC, Intel Xeon).", "HSE06 single point in VASP, 4 runs (163 atoms): 1,211 to 2,397 s each on 16 vCPUs (AMD EPYC, Intel Xeon)."]}